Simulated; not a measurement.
{"formula": "Ba12Pd6Sn", "space_group": "Im-3", "property": "magnetic ground state among collinear orders", "method": {"name": "r²SCAN", "program": "dft", "known_error": "On metals with no moment on V to Ni or in an f shell in our tests, it told rightly whether a magnet has a net moment or is an antiferromagnet in 4 of 7, gave moments to 7 of 18 that have no magnetic order, and made weak magnets' moments several times too large. Its competing phases and elements may have used any of our builds. Put on one zero, their energies agreed within 0.13 meV per atom in nine of ten, but about one magnetic run in fifty ended in another state."}, "notes": ["The moments are spins alone, and a site's is that within a sphere whose radius is about 0.4 of its atom's shortest bond."], "caution": "Some of these results are doubtful; see the notes after them.", "structure": {"cell": {"a": 11.393}, "sites": [["Ba", "24g", 0, 0.1794, 0.3087], ["Pd", "12e", 0.1205, 0, 0.5], ["Sn", "2a", 0, 0, 0]], "relaxed_in": "r²SCAN", "starting_structure": "a calculated one from the Alexandria database"}, "values": {"magnetic_order": "antiferromagnetic", "kind_of_order_is_decided_in_this_method": true, "net_moment_μB_per_formula_unit": 0.0, "site_moments_μB": {"Ba": [0.04, -0.04, 0.0]}, "list_of_orders": [{"order": "the ground state's order (spins opposed in all of the Ba–Ba pairs at 4.08 Å)", "energy_meV_per_magnetic_atom": -1.1}, {"order": "parallel spins", "energy_meV_per_magnetic_atom": 0}, {"order": "an opposed order", "energy_meV_per_magnetic_atom": 29}]}, "ground_state": {"method": "r²SCAN", "program": "dft", "energy_above_hull_meV_per_atom": 41}, "notes_on_the_results": {"notes": ["By their coarse meshes of k-points, the list's energies can be several meV off.", "Spins are opposed in all of the Ba–Ba pairs at 4.09 Å and in all at 4.36 Å. Each spin is spread over several atoms or lies between them. The spin density's absolute value adds up to 2.73 μB per formula unit, and the moments within atomic spheres, without their signs, to 0.17. The state that counts as parallel spins has a net moment of 1.00 μB per formula unit, though part of that state's own spin density is opposed, so that its absolute value adds up to 2.88. DFT often gives a metal weak moments that the real one lacks, so this one's may not be real.", "This is the lowest state found from 13 collinear starts. The list's distances and energies, per magnetic atom, are from rougher runs with fewer k-points, on the structure relaxed from parallel spins. With the two compared states relaxed and with the full k-points, this state lies 3.2 meV per magnetic atom below parallel spins. Most of the moment lies outside the spheres of the atoms that count as magnetic, so these energies aren't couplings between those atoms' spins. The list leaves out the starts that lost their opposed spins, or that were compared only on other k-points. The atoms that count as magnetic here are 1/3 of the Ba.", "Its bands and formation energy have no values with spin–orbit coupling, since the run with it ended with other moments than the run without, which may or may not be the coupling's doing."]}}